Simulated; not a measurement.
{"step": "Al(N(CH3)2)(hfac)* → Al(hfac)* + N(CH3)2*", "abbreviations": {"hfac": "hexafluoroacetylacetonate, C5HO2F6"}, "face": "θ-CuAl₂(001)", "about": "Part of a network of reactions for the thermal atomic layer deposition of CuAl2 on itself. The slab was cut from the crystal at rev-vdW-DF2's lattice (a = 6.044, c = 4.870 Å), and is 7.1 Å thick, with its lowest 55% of atoms held and Al outermost. In rev-vdW-DF2 it had the lowest surface energy of 29 endings of 9 low-index faces that aren't polar, each in its smallest cell, at chemical potentials midway between those of the film's equilibria with its two neighbouring solids. In rev-vdW-DF2's tests of this slab with Cl, CO and an adatom, a finer k-mesh than the energies' moved an energy of adsorption by up to 0.07 eV (5.8%), a wider cell (where the site was the same) by 0.02 eV (1.8%), and more held layers by 0.10 eV (8.0%), where the percentages are of those energies' mean size. The film is taken to be this form of the crystal, though it may grow in another, or be amorphous.", "method": "Plane-wave PAW DFT in our DFT code. rev-vdW-DF2 made the structures and vibrations, from starts that learned potentials proposed, and r²SCAN+rVV10, optB88-vdW and RPBE are single points on those structures. optB88-vdW is close kin to rev-vdW-DF2, so their agreement shows little, and RPBE has no dispersion, so it binds large fragments too weakly. A star marks what is adsorbed. Each fragment is alone in its cell on a clean face, where a film that grows is crowded and rough. Energies are electronic, with no zero-point energy unless they say so. The slab is Al80Cu30, with its lowest 60 atoms held, in a cell of 1.83 nm² by 25 Å, with a dipole correction. Its k-mesh is 2×2 shifted for structures and 3×3 for energies, which are extrapolated from a Gaussian smearing of 0.2 eV. Each energy had a search for lower electronic states. rev-vdW-DF2's also tested for a magnet, and the other methods have spin only where it found one. Wavenumbers are with the slab held still, so by the reduced mass the stretch of a bond to one of its atoms is too low, by up to about half where that atom is much the lighter. Reactants and products are each at their lowest found, and apart, from runs that aren't among those timed here. Atoms count as bonded within 1.22 times the sum of their covalent radii plus 0.1 Å, and hollows of different stacking aren't told apart.", "search": "The learned potential PET-MAD began 18 scans and 40 guesses with the bonds half made, and refined the lowest, which it also tried at 24 other places. Another learned potential climbed from 32 copies of the lowest tops. A second search began from a low pose of Al(N(CH3)2)(hfac)* that DFT had relaxed, and DFT also tried pulling that apart. DFT tried 3 of the lowest paths, and a lower one may exist. Moves between sites and conformers are taken to be faster than the step. One calculator jumped between all these structures, which is the likely cause of any warning on its trajectory's energy.", "known_errors": ["Against 15 barriers of small molecules on Ru, Rh, Ir and NiAl, derived from measurements (three are those of functionals that match molecular beams, one of them RPBE), the mean absolute error was 0.41 eV (46% of the mean size) in rev-vdW-DF2, 0.50 (55%) in r²SCAN+rVV10, 0.35 (39%) in optB88-vdW and 0.16 (18%) in RPBE. On average rev-vdW-DF2 put the 7 from the gas 0.56 eV (77%) too low, the 5 splittings on the surface 0.29 eV (31%) too low and the 3 recombinations 0.28 eV (22%) too high. In rev-vdW-DF2, 29 differences between them of over 0.2 eV (0.87 on average) were 58% off, and 86% had the right sign. So rev-vdW-DF2 missed our pass mark (0.2 eV and 25%, with differences under 50% off and 85% right in sign). RPBE met it. Trends between faces are barely tested. No measured case had a halogen, a precursor or a large ligand, or was on Mo or a silicide.", "In all 26 whole reactions that were checked against tabulated enthalpies (of metal halides, carbonyls and RuO₄), all four methods put the way from the gaseous precursor to the film too far uphill, by a mean 1.6 to 1.9 eV a molecule (47% to 57% of the mean size). Their spread doesn't show this error, and how it's shared among the steps is unknown.", "A random 162 steps were searched again on PET-MAD alone, about three times as hard and from another seed. In rev-vdW-DF2 its top was over 0.1 eV lower (about 14% of a typical barrier) in 24, and that much higher in 11. Only 10 of the lower ones were converged saddles that lead to the products, and those were at most 0.5 eV lower.", "As a test of the program alone, VASP made r²SCAN+rVV10 single points on the same structures for 1099 steps of smaller fragments without spin. Its barriers differed from our DFT code's by a mean 0.004 eV (0.6% of their mean size), and by at most 0.03."], "outcome": "The top is a saddle that was converged on DFT's forces, with a negative curvature along its mode. DFT relaxations from its two sides gave the structures before and after it. Those could stop at 0.05 eV/Å, so either may be a shelf and no true minimum.", "top_above_the_reactants_eV": {"rev-vdW-DF2": 1.33, "r²SCAN+rVV10": 1.28, "optB88-vdW": 1.42, "RPBE": 1.45, "range": "0.17 eV, 12% of their mean size (0.14 eV without RPBE)"}, "reaction_energy_eV": {"rev-vdW-DF2": 0.92, "r²SCAN+rVV10": 0.77, "optB88-vdW": 1.03, "RPBE": 1.17, "range": "0.40 eV, 41% of their mean size (0.26 eV without RPBE)", "signs": "agree"}, "rates": {"about": "By transition-state theory, at kT/h over the highest in free energy of the top and the two sides, with no tunnelling, diffusion or count of equivalent paths. Where two fragments meet, a constant is per site, and is to be multiplied by both coverages. The adsorbate's atoms vibrate harmonically on a rigid slab, with imaginary modes and those under 50 cm⁻¹ raised to that, which understates the entropy of what is loosely bound.", "°C": [200, 300, 400], "forward": {"rev-vdW-DF2_zero_point_change_to_the_top_eV": -0.06, "rev-vdW-DF2_prefactor_over_the_top_at_300_°C_per_s": "1.4e+13", "log10_rate_constant_per_s": {"rev-vdW-DF2": [-0.4, 2.0, 3.7], "r²SCAN+rVV10": [0.1, 2.5, 4.1], "optB88-vdW": [-1.3, 1.3, 3.1], "RPBE": [-1.7, 0.9, 2.8], "range": [1.8, 1.6, 1.3], "range_without_RPBE": [1.4, 1.2, 1.0]}}, "backward": {"rev-vdW-DF2_zero_point_change_to_the_top_eV": 0.0, "rev-vdW-DF2_prefactor_over_the_top_at_300_°C_per_s": "5.4e+12", "log10_rate_constant_per_s": {"rev-vdW-DF2": [8.3, 9.1, 9.6], "r²SCAN+rVV10": [7.3, 8.3, 8.9], "optB88-vdW": [8.6, 9.3, 9.8], "RPBE": [9.7, 10.2, 10.6], "range": [2.4, 1.9, 1.7], "range_without_RPBE": [1.3, 1.0, 0.9]}}}, "in_rev-vdW-DF2": {"apart": {"Al(N(CH3)2)(hfac)*": "Al to 3 Al; N to 1 Al; O to 1 Al; C to 1 Al", "Al(hfac)*": "Al to 4 Al and 1 Cu; O to 1 Al (×2); C to 1 Al", "N(CH3)2*": "N to 2 Al"}, "along_the_path": {"before": {"eV_against_the_top_on_the_structures_mesh": -0.82, "parting_Al1–N6_Å": 1.94, "bonded": "Al to 3 Al; N to 1 Al; C to 1 Al; O to 1 Al"}, "top": {"eV_against_the_top_on_the_structures_mesh": 0.0, "parting_Al1–N6_Å": 3.2, "bonded": "Al to 2 Al and 1 Cu; N to 1 Al; C to 1 Al; O to 1 Al"}, "after": {"eV_against_the_top_on_the_structures_mesh": -0.07, "parting_Al1–N6_Å": 4.12, "bonded": "Al to 3 Al and 1 Cu; N to 1 Al; C to 1 Al; O to 1 Al"}}, "at_the_top": {"bonds_to_the_slab_Å": {"Al1–Al(s)": [2.54, 2.76], "Al1–Cu(s)": [2.6], "N6–Al(s)": [1.86], "C15–Al(s)": [2.18], "O16–Al(s)": [1.85]}, "own_bonds_Å": {"C2–N6": 1.46, "N6–C7": 1.46, "Al1–O11": 1.78, "O11–C12": 1.33, "C12–C13": 1.37, "C13–C15": 1.5, "Al1–O16": 1.89, "C15–O16": 1.48, "C15–C17": 1.52, "C17–F18": 1.36, "C17–F19": 1.36, "C17–F20": 1.36, "C12–C21": 1.53, "C21–F22": 1.36, "C21–F23": 1.35, "C21–F24": 1.35}, "bader_charge_e": -2.11, "bader_charges_e": {"Al1": 1.26, "C2": 0.33, "N6": -1.37, "C7": 0.33, "O11": -1.32, "C12": 0.63, "C13": -0.14, "C15": -0.06, "O16": -1.43, "C17": 1.7, "F18": -0.62, "F19": -0.65, "F20": -0.64, "C21": 1.74, "F22": -0.64, "F23": -0.64, "F24": -0.61}, "work_function_eV": {"clean": 4.06, "with_it": 4.36}, "d_band_centre_of_the_bonded_atoms_when_clean_eV": -3.83, "largest_move_of_a_slab_atom_Å": 0.45, "wavenumbers_cm-1": "59i 36 45 52 58 62 70 81 84 105 112 128 133 152 177 214 228 238 241 264 271 278 286 316 337 373 387 461 486 488 494 517 537 588 605 654 668 698 738 784 797 868 912 926 1012 1035 1053 1068 1073 1080 1107 1108 1117 1134 1165 1215 1232 1350 1383 1403 1407 1422 1436 1453 1554 2838 2844 2896 2911 2933 2980 3092", "structure_Å": "Al1 0.00 0.00 1.56; C2 3.18 1.43 3.00; H3 3.55 0.54 2.47; H4 2.68 1.09 3.92; H5 4.07 2.03 3.30; N6 2.26 2.19 2.16; C7 1.65 3.28 2.91; H8 1.13 2.90 3.80; H9 2.40 4.02 3.25; H10 0.91 3.81 2.29; O11 -0.92 -0.75 2.89; C12 -2.23 -0.55 2.96; C13 -2.94 0.51 2.45; H14 -4.02 0.50 2.62; C15 -2.37 1.79 1.93; O16 -0.96 1.63 1.54; C17 -2.37 2.81 3.06; F18 -1.66 2.42 4.15; F19 -1.83 4.01 2.67; F20 -3.64 3.06 3.48; C21 -2.95 -1.67 3.70; F22 -2.57 -2.89 3.25; F23 -4.30 -1.60 3.59; F24 -2.64 -1.62 5.02; Cu(s) -0.60 -0.57 -0.91; Al(s) 1.92 -0.52 -0.01; Al(s) -0.76 1.91 -0.28; Al(s) 2.54 2.26 0.32; Al(s) -3.51 2.51 0.22"}}, "notes": ["Whatever has over nine atoms other than H is in a wider cell than the rest. Each energy is taken against its own cell's clean slab."], "run_times": ["a search for a fragment's poses with the learned potential PET-MAD (134 atoms): 1,721 s on 16 vCPUs (AMD EPYC).", "a search for a step's saddles with the learned potential PET-MAD, 2 runs (134 atoms): 1,535 to 2,204 s each on 16 vCPUs (Intel Xeon).", "rev-vdW-DF2 search for a saddle and its ends in our DFT code, with the learned potential PET-MAD choosing the steps, 4 runs (134 atoms): 436 to 2,719 s each on 16 vCPUs (AMD EPYC, Intel Xeon).", "rev-vdW-DF2 relaxation of a slab in our DFT code (110 atoms): 31 s on 16 vCPUs (AMD EPYC).", "rev-vdW-DF2 single point on a slab in our DFT code, with a search for lower electronic states, 3 runs (110 to 134 atoms): 31 to 754 s each on 16 vCPUs (AMD EPYC, Intel Xeon).", "r²SCAN+rVV10 single point on a slab in our DFT code, with a search for lower electronic states, 2 runs (110 to 134 atoms): 165 to 357 s each on 16 vCPUs (AMD EPYC, Intel Xeon).", "optB88-vdW single point on a slab in our DFT code, with a search for lower electronic states, 2 runs (110 to 134 atoms): 66 to 69 s each on 16 vCPUs (AMD EPYC).", "RPBE single point on a slab in our DFT code, with a search for lower electronic states, 2 runs (110 to 134 atoms): 41 to 90 s each on 16 vCPUs (AMD EPYC, Intel Xeon).", "searches for saddles and their ends with a learned potential, and not DFT (134 atoms): 15 s on one shared H100.", "rev-vdW-DF2 force constants of an adsorbate by finite differences in our DFT code, 4 runs (134 atoms): 738 to 823 s each on 16 vCPUs (AMD EPYC)."]}